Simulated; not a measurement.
{"formula": "Eu2UF8", "space_group": "I4/mmm", "property": "Bader charges", "method": {"name": "r²SCAN+U (U = 1 eV on uranium), with Bader's analysis of the density", "program": "our DFT code", "known_error": "In our tests on over 100 crystals, our DFT code's and VASP's mean charges of an element differed by 0.01 e in the median, and by about 0.3 e at most, in perchlorates, where our DFT code's match a calculation with all the electrons."}, "notes": ["A Bader charge is not an oxidation state: in a salt it's usually smaller, and in an alloy it also counts how the atoms share the space.", "Our own script averages the atoms' charges, and gives any maximum of the density on a bond between two like atoms of a non-metal or metalloid to those atoms.", "Electrons between the atoms, as in an electride, count as an atom's unless the density has a maximum there.", "The values leave out spin–orbit coupling.", "The remaining notes are on the crystal's structure and ground state.", "r²SCAN puts Eu's filled 4f levels too high, which narrows the gap of a compound of divalent Eu or closes it, and its volume can be 5% too small.", "The ground state's moments on uranium are the spins alone, without the orbital moments that spin–orbit coupling brings. The real moments on uranium, and their order, may be quite different, or they may vanish.", "r²SCAN+U can choose the wrong magnetic order, or give one to a crystal that really has none."], "caution": "The crystal's structure or ground state is in some doubt; see the notes after the results.", "values": {"mean_charges_e": {"Eu": 1.94, "U": 2.58, "F": -0.81}, "mean_basin_volumes_Å3": {"Eu": 17.1, "U": 17.9, "F": 15.7}}, "structure": {"cell": {"a": 5.761, "c": 11.27}, "sites": [["Eu", "4d", 0, 0.5, 0.25], ["U", "2a", 0, 0, 0], ["F", "16m", 0.2306, 0.2306, 0.1295]], "relaxed_in": "r²SCAN+U (U = 1 eV on uranium)", "starting_structure": "a calculated one, made by putting other elements into a structure from the Materials Project or the Crystallography Open Database and relaxing it with the learned potential PET-OMat"}, "ground_state": {"method": "r²SCAN+U", "program": "our DFT code", "energy_above_hull_meV_per_atom": 71, "magnetic_order": "ferromagnetic", "kind_of_order_is_decided_in_this_method": false}, "notes_on_the_results": {"notes": ["The basins leave out 5% of the cell, where the density is under 0.001 electrons per bohr³.", "The remaining notes are on the crystal's structure and ground state.", "The magnetic order is undecided, since the lowest states are too close to rank with confidence.", "The ground state's Fermi level lies less than 0.1 eV below a gap of about 1.9 eV, with 1 hole between them for every 11 atoms.", "The crystal comes out as a metal with its U, which suits insulators: a U favours moments, and an order of charges or orbitals that would open a gap can be missed."]}, "run_times": {"this_property": ["Our DFT code, r²SCAN+U single point with Bader charges (11 atoms, 432 k-points, spin-polarised): 57 s on 16 vCPUs (AMD EPYC)."]}}